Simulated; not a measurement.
{"formula": "AgCdInSe3", "space_group": "Cm", "property": "surface energy and band edges", "of": {"face": "(0 0 1)", "terminations": ["Se, with Cd at 0.47 Å beneath it as cut", "Ag, with Se at 0.53 Å beneath it as cut"]}, "method": {"name": "r²SCAN+rVV10 on a slab", "program": "dft"}, "notes": ["The cut breaks 6.6 Ag–Se (2.61 Å) and 3.3 Cd–Se (2.68 Å) bonds per nm², for the two new faces together.", "The slab's two sides differ, so its energy and stress are their means, and any pair of numbers is in the order of the terminations.", "The slab is bare and stoichiometric. A learned potential (PET-OMat) chose its cut.", "The remaining notes are on the crystal's structure and ground state.", "r²SCAN+rVV10 puts Cu's and Ag's filled d levels too high, so such a compound's gap is typically 0.6 to 1.1 eV too narrow, and can close."], "caution": "Some of these results are doubtful; see the notes after them.", "structure": {"cell": {"a": 14.222, "b": 4.262, "c": 6.125, "beta": 115.62}, "sites": [["Ag", "2a", 0, 0, 0], ["Cd", "2a", 0.3344, 0, 0.3319], ["In", "2a", 0.6626, 0, 0.6458], ["Se", "2a", 0.1652, 0, 0.9042], ["Se", "2a", 0.4988, 0, 0.2459], ["Se", "2a", 0.831, 0, 0.5826]], "relaxed_in": "r²SCAN+rVV10", "starting_structure": "a calculated one, made by putting other elements into a structure from the Materials Project or the Crystallography Open Database and relaxing it with the learned potential PET-OMat", "slab": {"atoms": 24, "thickness_A": 22.1, "surface_cell": {"a": 4.26, "b": 7.42, "gamma": 73.3}}}, "values": {"mean_surface_energy_J_per_m2": null, "ionisation_energy_eV": null, "electron_affinity_eV": null}, "ground_state": {"method": "r²SCAN+rVV10", "program": "dft", "energy_above_hull_meV_per_atom": 14, "magnetic_order": "none"}, "notes_on_the_results": {"notes": ["As cut, the slab seems to have an electric field inside, from a polar cut or from charge that passes between its sides, and it wasn't relaxed. Another termination of this face needn't have one. Such a field tilts a slab's levels, and makes its energy depend on its thickness. So its figures are unreliable, and none is given as a value."], "on_the_method": {"known_error": "None applies, since it gives no value."}}, "run_times": {"this_property": ["The learned potential PET-OMat, first guess at the structure, which DFT may not use (6 atoms): 8 s on 4 vCPUs (AMD EPYC).", "The learned potential PET-OMat, screening and relaxations of candidate slabs, 5 runs (at most 128 atoms): from 29 s (1 face) to 3.1 min (15 faces) on 16 vCPUs, summing to 6.4 min.", "r²SCAN+rVV10 relaxation in a fixed cell, 2 runs (8 k-points, cell with vacuum, 5 steps): 32 s (30 atoms) and 82 s (48 atoms) on 16 vCPUs (AMD EPYC).", "r²SCAN+rVV10 single point, 27 runs: from 16 s (18 atoms, 35 k-points, cell with vacuum) to 4.8 min (72 atoms, 36 k-points, cell with vacuum) on 16 vCPUs, summing to 42 min.", "r²SCAN+rVV10 single point, 5 runs (6 atoms): from 22 s (196 k-points) to 38 s (210 k-points) on 4 vCPUs, summing to 2.5 min.", "r²SCAN+rVV10 single point with band energies (48 atoms, 15 k-points, bands at 17 k-points, cell with vacuum): 2.5 min on 16 vCPUs (AMD EPYC).", "r²SCAN+rVV10 single point with band energies (6 atoms, 135 k-points, bands at 1 k-point): 18 s on 4 vCPUs (AMD EPYC).", "HSE06 single point with band energies, 2 runs (6 atoms, 135 k-points): 25 s (bands at 1 k-point) and 30 s (bands at 5 k-points) on 16 vCPUs (AMD EPYC).", "HSE06 single point, 2 runs: 67 s (6 atoms, 135 k-points) and 16 min (30 atoms, 6 k-points, cell with vacuum) on 16 vCPUs (AMD EPYC).", "Together these used 19 vCPU-hours.", "These runs were for 8 cuts of its faces together."]}}